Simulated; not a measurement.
{"formula": "Ba3Al5", "space_group": "P6_3/mmc", "property": "electric field gradients and quadrupole couplings", "method": {"name": "r²SCAN", "program": "dft", "known_error": "In our tests on 74 crystals, 83 quadrupole couplings of various elements lay typically 10% from the measured ones, and within 25% four times in five, though small ones can be far off."}, "notes": ["The gradients are for atoms at rest. Vzz is the tensor's principal value of largest size. A coupling is the size of eQVzz/h, for the isotope's tabulated quadrupole moment Q (Stone, IAEA, INDC(NDS)-0833, 2021). A site's number counts its element's sites in the structure's order."], "caution": "Some of these results are doubtful; see the notes after them.", "structure": {"cell": {"a": 6.04, "c": 14.859}, "sites": [["Ba", "2a", 0, 0, 0], ["Ba", "4f", "1/3", "2/3", 0.126], ["Al", "4f", "1/3", "2/3", 0.6159], ["Al", "6h", 0.8438, 0.6876, 0.25]], "relaxed_in": "r²SCAN", "starting_structure": "a calculated one from the Materials Project"}, "values": {"sites": {"Ba1": {"Vzz_1e21_V_per_m2": -3.73, "asymmetry": 0.0, "isotope": "137Ba", "quadrupole_coupling_size_MHz": 21.3, "highest_NQR_line_MHz": 10.6}, "Ba2": {"Vzz_1e21_V_per_m2": 3.74, "asymmetry": 0.0, "isotope": "137Ba", "quadrupole_coupling_size_MHz": 21.3, "highest_NQR_line_MHz": 10.7}, "Al1": {"Vzz_1e21_V_per_m2": -0.66, "asymmetry": 0.0, "Vzz_axis": "along c", "isotope": "27Al", "quadrupole_coupling_size_MHz": 2.35, "highest_NQR_line_MHz": 0.705}, "Al2": {"Vzz_1e21_V_per_m2": 0.84, "asymmetry": 0.62, "Vzz_axis": "at right angles to c", "isotope": "27Al", "quadrupole_coupling_size_MHz": 2.99, "highest_NQR_line_MHz": 0.843}}}, "ground_state": {"method": "r²SCAN", "program": "dft", "energy_above_hull_meV_per_atom": 4, "magnetic_order": "none"}, "notes_on_the_results": {"notes": ["At Al1, a coarser mesh of k-points changes the gradient by 5%.", "By Löwdin's projections, Al1's p orbital along the axis of Vzz holds 0.78 electrons, and the two across it 0.72 each on average; Al2's p orbital along the axis of Vzz holds 0.65 electrons, and the two across it 0.75 each on average. These counts move charge from anions to cations, so they compare only between sites with like neighbours, and to about 0.03 electron. So small an imbalance says little about the gradient.", "At Ba1 and Ba2, a coarser mesh of k-points may change the gradient by up to a quarter, or by 0.04 × 10²¹ V/m² where it is small."]}, "run_times": {"this_property": ["r²SCAN single point with electric field gradients (16 atoms, 605 k-points): 6 s on 16 vCPUs (AMD EPYC).", "r²SCAN single point with electric field gradients (16 atoms, 256 k-points): 16 s on 4 vCPUs (AMD EPYC).", "r²SCAN single point (16 atoms, 256 k-points): 14 s on 4 vCPUs (AMD EPYC).", "Together these used 3.6 vCPU-minutes."]}}